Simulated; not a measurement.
{"formula": "Ti8C2N", "space_group": "C2/m", "property": "electric field gradients and quadrupole couplings", "method": {"name": "r²SCAN", "program": "dft", "known_error": "In our tests on 74 crystals, 83 quadrupole couplings of various elements lay typically 10% from the measured ones, and within 25% four times in five, though small ones can be far off."}, "notes": ["The gradients are for atoms at rest. Vzz is the tensor's principal value of largest size. A coupling is the size of eQVzz/h, for the isotope's tabulated quadrupole moment Q (Stone, IAEA, INDC(NDS)-0833, 2021). A site's number counts its element's sites in the structure's order."], "caution": "Some of these results are doubtful; see the notes after them.", "structure": {"cell": {"a": 9.5, "b": 7.082, "c": 4.535, "beta": 90.68}, "sites": [["Ti", "4i", 0.1735, 0, 0.7388], ["Ti", "4i", 0.3913, 0, 0.2493], ["Ti", "8j", 0.1049, 0.2066, 0.2402], ["C", "4i", 0.3876, 0, 0.748], ["N", "2a", 0, 0, 0]], "relaxed_in": "r²SCAN", "starting_structure": "a calculated one from the Alexandria database"}, "values": {"sites": {"Ti1": {"Vzz_1e21_V_per_m2": -9.89, "asymmetry": 0.4, "isotope": "49Ti", "quadrupole_coupling_size_MHz": 59.0, "highest_NQR_line_MHz": 12.4}, "Ti2": {"Vzz_1e21_V_per_m2": 4.57, "asymmetry": 0.45, "isotope": "49Ti", "quadrupole_coupling_size_MHz": 27.3, "highest_NQR_line_MHz": 5.72}, "Ti3": {"Vzz_1e21_V_per_m2": -7.73, "asymmetry": 0.33, "isotope": "49Ti", "quadrupole_coupling_size_MHz": 46.2, "highest_NQR_line_MHz": 9.78}, "C": {"Vzz_1e21_V_per_m2": 1.43, "asymmetry": 0.03}, "N": {"Vzz_1e21_V_per_m2": -0.83, "asymmetry": 0.8, "Vzz_axis": "at 41° to its shortest bond (to Ti)", "isotope": "14N", "quadrupole_coupling_size_MHz": 0.41, "highest_NQR_line_MHz": 0.39}}}, "ground_state": {"method": "r²SCAN", "program": "dft", "energy_above_hull_meV_per_atom": 93, "magnetic_order": "none"}, "notes_on_the_results": {"notes": ["By Löwdin's projections, N's p orbital along the axis of Vzz holds 1.45 electrons, and the two across it 1.43 each on average. These counts move charge from anions to cations, so they compare only between sites with like neighbours, and to about 0.03 electron. In our tests an imbalance of under 0.2 electron followed the gradient poorly.", "At Ti1, Ti2, Ti3 and C, a coarser mesh of k-points may change the gradient by up to a quarter, or by 0.04 × 10²¹ V/m² where it is small.", "Where the asymmetry is near 1, Vzz's sign and axis say little."]}, "run_times": {"this_property": ["r²SCAN single point with electric field gradients, 2 runs (11 atoms): 13 s (588 k-points) and 21 s (1,296 k-points) on 16 vCPUs (AMD EPYC).", "r²SCAN single point (11 atoms, 588 k-points): 17 s on 16 vCPUs (AMD EPYC).", "Together these used 14 vCPU-minutes."]}}